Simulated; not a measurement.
{"formula": "C2H12N2O7P2", "space_group": "P-1", "property": "Bader charges", "method": {"name": "r²SCAN+rVV10, with Bader's analysis of the density", "program": "our DFT code", "known_error": "In our tests on over 100 crystals, our DFT code's and VASP's mean charges of an element differed by 0.01 e in the median, and by about 0.3 e at most, in perchlorates, where our DFT code's match a calculation with all the electrons."}, "notes": ["Sites are numbered by element in the order of the structure's list, and are given only where an element's atoms differ by 0.05 e or more.", "A Bader charge is not an oxidation state: in a salt it's usually smaller, and in an alloy it also counts how the atoms share the space.", "Our own script averages the atoms' charges, and gives any maximum of the density on a bond between two like atoms of a non-metal or metalloid to those atoms.", "The remaining notes are on the crystal's structure and ground state.", "In a crystal of molecules, the gap in r²SCAN+rVV10 was typically 35 to 45% narrower than by G₀W₀ in our tests."], "structure": {"cell": {"a": 6.08, "b": 7.492, "c": 9.93, "alpha": 91.7, "beta": 103.74, "gamma": 101.29}, "sites": [["C", "2i", 0.1262, 0.2568, 0.1908], ["C", "2i", 0.1742, 0.278, 0.3473], ["H", "2i", 0.0596, 0.7623, 0.8513], ["H", "2i", 0.0607, 0.1681, 0.3823], ["H", "2i", 0.1415, 0.407, 0.3834], ["H", "2i", 0.1484, 0.5249, 0.1458], ["H", "2i", 0.2172, 0.8066, 0.3596], ["H", "2i", 0.1856, 0.1403, 0.1555], ["H", "2i", 0.2189, 0.4017, 0.028], ["H", "2i", 0.4085, 0.4692, 0.1854], ["H", "2i", 0.41, 0.8242, -0.013], ["H", "2i", 0.4354, 0.289, 0.5239], ["H", "2i", 0.4478, 0.1416, 0.3955], ["H", "2i", 0.4635, 0.6305, 0.6109], ["P", "2i", 0.1497, 0.3109, 0.724], ["P", "2i", 0.4588, 0.0608, 0.7963], ["O", "2i", 0.0826, 0.7377, 0.3932], ["O", "2i", 0.1125, 0.3927, 0.8539], ["O", "2i", 0.2058, 0.1103, 0.7543], ["O", "2i", 0.3368, 0.416, 0.6646], ["O", "2i", 0.3951, 0.7914, 0.0847], ["O", "2i", 0.4235, 0.8715, 0.8439], ["O", "2i", 0.4394, 0.9192, 0.3283], ["N", "2i", 0.237, 0.4227, 0.1348], ["N", "2i", 0.4171, 0.2695, 0.4183]], "relaxed_in": "r²SCAN+rVV10", "starting_structure": "a measured one from the Crystallography Open Database"}, "values": {"mean_charges_e": {"C": 0.3, "H": 0.4, "P": 3.86, "O": -1.54, "N": -1.17}, "charges_of_unlike_sites_e": {"H1": 0.12, "H2": 0.09, "H3": 0.08, "H4": 0.51, "H5": 0.67, "H6": 0.08, "H7": 0.53, "H8": 0.49, "H9": 0.67, "H10": 0.5, "H11": 0.52, "H12": 0.51, "O1": -1.48, "O2": -1.54, "O3": -1.61, "O4": -1.55, "O5": -1.49, "O6": -1.54, "O7": -1.54}, "mean_basin_volumes_Å3": {"C": 7.9, "H": 3.4, "P": 2.9, "O": 17.5, "N": 12.7}}, "ground_state": {"method": "r²SCAN+rVV10", "program": "our DFT code", "energy_above_hull_meV_per_atom": 47, "magnetic_order": "none"}, "notes_on_the_results": {"notes": ["The basins leave out 2% of the cell, where the density is under 0.001 electrons per bohr³."]}, "run_times": {"this_property": ["Our DFT code, r²SCAN+rVV10 single point with Bader charges (50 atoms, 90 k-points): 27 s on 16 vCPUs (AMD EPYC)."]}}